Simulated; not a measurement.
{"material": "amorphous SiO₂/largely crystalline HfO₂ with an oxide layer of 75% B and 25% In", "family": "dipole layers between amorphous silica and largely crystalline hafnia", "design": {"dopant": "B", "codopant": "In", "share": 25}, "added_cations_1e14_per_cm2": {"B": 5.44, "In": 1.81}, "method": "Learned potentials made this structure. NEP89 quenched the two films, and PET-MAD relaxed them, and then, with every mass set to 25 u, melted the middle of the stack at 5000 K, held it at 3200 K for 4.5 ps, cooled it to 1400 K in 9 ps and then to 100 K, and relaxed it. r²SCAN at 500 eV (PAW, Γ point, dipole correction) then relaxed it for up to 12 steps, towards 0.12 eV/Å. Atoms tagged 0 stayed where the potentials put them, and those tagged 2 moved as one body. The undoped stacks' and crystalline oxides' values were calculated beforehand in the DFT code, with the same PAW files. A threshold shift is the vacuum step of a blank, which is the same stack with a layer of HfO₂, less this stack's.", "check_against_measurements": "This method missed its check: for six elements, differences between mean shifts were 0.32 V off, where 0.25 was allowed and predicting no change gives 0.44. That supports a large change's direction, and not its size. The other quantities are unchecked. No measured shift was compared for B. No measured shift was compared for In.", "limits": "There is no silicon channel, gate metal or fixed charge, and the layer was put at the interface by hand. The potentials have no explicit long-range electrostatics. PET-MAD's energies favour large dipoles more than r²SCAN's do, so it probably exaggerates differences between layers. The slab's free faces can set its gap. The melt's height is fixed by an assumed volume for each oxide, which the added thickness mostly repeats.", "note": "This is one small glass. Its step scatters from glass to glass by 0.6 to 1.2 V, depending on the layer, so only the mean of many is a prediction. A state's shares are as the DFT code divides it among the atoms, and another division would give other shares.", "zero_of_the_shifts": "The blank only adds HfO₂ to HfO₂, which should shift nothing, yet its vacuum step lies 0.26 ± 0.05 V from that of the stack with no layer, for an unknown cause. So the zero of these shifts is unsure by about that much, and those from the blank were mostly more negative than the measured ones. This layer's mean shift is negative from the blank and positive from the stack with no layer, so the calculation doesn't show which way it moves a threshold.", "threshold_shift_of_all_cells_V": {"mean": -0.153, "standard_error": 0.076, "cells": 126, "mean_from_the_stack_with_no_layer": 0.111}, "r2SCAN": {"vacuum_step_hafnia_less_silica_eV": -0.757, "slab_gap_eV": 4.02, "highest_filled_state_shares": {"Si": 0.0, "O": 0.95, "Hf": 0.05, "In": 0.0, "B": 0.0}, "lowest_empty_state_shares": {"Si": 0.01, "O": 0.47, "Hf": 0.3, "In": 0.21, "B": 0.01}, "threshold_shift_V": 0.136, "largest_force_left_eV_per_angstrom": 0.092, "dopants": {"B": {"effective_coordination_number": 3.08, "oxygen_bond_angstrom": 1.383, "share_of_its_oxygens_on_Si": 0.32, "share_of_its_oxygens_on_Hf": 0.63}, "In": {"effective_coordination_number": 4.64, "oxygen_bond_angstrom": 2.092, "share_of_its_oxygens_on_Si": 0.22, "share_of_its_oxygens_on_Hf": 0.67}}, "Si_O_Si_bridges": 42, "oxygens_on_one_Si": 12, "O_O_bonds": 0}, "structure_from_the_learned_potentials": {"cell_angstrom": [10.5, 10.5, 29.0], "elements": "Si O O Si Si O O O O Si O O O Si O Si O Si O O O O Si O Si Si Si Si O O Si O O O Si Si Si Si O O O O Si O O O Si O O O O O O O O Si O O O O O O O O O Si O Si O Si O Si O O O Hf O O Hf O Hf Hf Hf O O Hf Hf O Hf O O O Hf O Hf O O O O O Hf Hf O O Hf O Hf O O O O O O Hf Hf O O Hf O O O O O Hf O Hf O O O Hf O Hf O O O Hf Hf O O Hf O O O O O In O O B O O O B In O O B B O B O O B O", "tags": "01111010111010101101110001110011001101001000010100111111110111100010000121221121212121122221121111212221221111211112212212112222221221121211212111111111111111111111", "positions_angstrom": [[6.169, 8.598, 8.585], [1.026, 10.362, 11.645], [9.613, 3.212, 9.642], [10.063, 10.067, 11.009], [7.039, 1.017, 15.272], [3.147, 6.063, 6.826], [4.47, 3.81, 11.502], [7.966, 6.501, 6.082], [5.43, 8.106, 9.957], [9.573, 6.496, 11.858], [10.494, 2.586, 11.96], [3.481, 0.656, 8.246], [5.057, 8.822, 14.638], [1.668, 5.991, 7.516], [3.593, 0.376, 18.844], [1.436, 3.488, 6.217], [2.547, 8.123, 14.667], [3.664, 8.912, 13.792], [7.749, 8.847, 8.776], [3.559, 5.398, 13.526], [4.984, 1.386, 10.254], [3.15, 6.058, 11.07], [9.06, 3.06, 6.562], [9.16, 4.525, 7.207], [2.323, 1.757, 8.433], [10.238, 3.834, 10.975], [3.866, 2.473, 10.781], [1.67, 6.052, 10.493], [2.502, 4.258, 5.204], [5.231, 5.897, 5.426], [8.913, 7.943, 9.453], [9.252, 0.728, 10.2], [0.892, 1.212, 8.955], [1.892, 6.64, 8.996], [5.404, 7.879, 11.565], [1.984, 0.716, 12.66], [6.396, 6.218, 6.57], [4.203, 5.328, 12.032], [6.425, 4.864, 7.507], [9.197, 1.808, 7.596], [7.284, 0.334, 13.796], [5.918, 7.503, 7.425], [6.14, 3.351, 6.93], [2.119, 2.193, 6.881], [5.834, 2.175, 8.0], [2.983, 2.853, 9.453], [3.899, 4.96, 5.853], [4.029, 8.356, 12.3], [10.445, 3.09, 5.622], [4.702, 3.563, 6.181], [6.599, 8.802, 12.157], [6.525, 6.438, 16.049], [1.127, 4.534, 10.547], [2.879, 1.764, 11.825], [5.492, 1.199, 15.552], [7.724, 9.476, 13.068], [10.131, 2.234, 16.328], [9.106, 9.644, 12.266], [7.493, 2.953, 6.047], [5.533, 6.277, 11.936], [8.511, 7.237, 10.876], [10.156, 8.901, 9.864], [3.023, 10.364, 13.537], [9.209, 6.753, 8.414], [0.376, 6.528, 6.595], [5.028, 0.92, 8.664], [0.596, 6.871, 11.403], [9.854, 1.72, 9.078], [5.696, 10.062, 8.164], [9.309, 6.097, 6.965], [1.32, 4.409, 7.576], [2.99, 5.407, 15.035], [7.378, 10.097, 21.979], [2.164, 7.137, 17.977], [2.124, 2.361, 23.744], [5.628, 3.733, 22.269], [3.989, 3.542, 18.162], [0.222, 9.739, 15.818], [3.88, 6.316, 23.372], [5.543, 3.717, 20.23], [2.127, 3.731, 22.271], [1.328, 8.156, 16.213], [9.127, 8.983, 22.272], [6.055, 1.519, 19.215], [5.63, 5.171, 23.795], [7.352, 3.156, 19.449], [0.63, 3.977, 15.916], [7.376, 7.571, 21.787], [0.38, 6.318, 23.372], [0.375, 7.57, 21.787], [9.127, 7.612, 23.745], [7.352, 7.73, 18.153], [6.348, 8.487, 16.025], [5.629, 10.421, 23.794], [9.861, 0.379, 17.163], [1.174, 4.131, 17.939], [7.271, 5.174, 18.82], [9.2, 3.544, 20.148], [2.124, 7.611, 23.747], [10.39, 8.974, 18.247], [2.127, 8.982, 22.273], [7.379, 6.318, 23.371], [3.872, 7.57, 21.788], [4.564, 6.572, 19.045], [0.378, 1.068, 23.369], [0.377, 10.096, 21.981], [0.484, 2.894, 19.463], [5.166, 9.079, 17.465], [2.789, 1.314, 16.748], [7.56, 10.31, 16.375], [0.374, 2.32, 21.785], [1.512, 5.963, 15.527], [9.411, 7.203, 15.798], [8.455, 6.044, 17.317], [6.444, 6.886, 19.693], [9.127, 10.421, 23.795], [3.871, 2.32, 21.786], [2.837, 5.211, 18.683], [0.379, 4.847, 21.982], [2.128, 10.42, 23.796], [2.336, 3.314, 20.12], [5.625, 2.363, 23.74], [0.445, 1.174, 18.657], [0.635, 7.372, 19.688], [2.13, 5.17, 23.796], [3.878, 1.069, 23.37], [9.125, 2.363, 23.741], [3.878, 4.846, 21.981], [5.625, 7.612, 23.743], [9.128, 3.734, 22.269], [9.246, 8.467, 20.201], [7.378, 1.069, 23.368], [3.877, 10.096, 21.982], [9.933, 6.284, 18.495], [5.583, 8.814, 20.049], [5.627, 8.984, 22.27], [3.635, 8.526, 18.893], [7.373, 2.322, 21.784], [8.232, 2.5, 17.771], [4.158, 2.255, 19.668], [9.129, 5.171, 23.795], [5.73, 4.19, 15.959], [7.378, 4.848, 21.979], [2.103, 8.787, 20.135], [7.955, 8.416, 14.367], [6.533, 10.149, 18.651], [9.058, 4.332, 16.37], [9.282, 4.923, 11.673], [2.951, 0.303, 17.571], [4.165, 6.01, 16.016], [2.698, 3.834, 15.426], [2.562, 9.475, 17.311], [8.983, 7.466, 14.534], [4.283, 2.673, 16.207], [1.098, 1.567, 13.729], [8.584, 10.336, 18.838], [0.417, 2.662, 13.263], [8.718, 2.869, 16.464], [9.469, 6.867, 13.427], [9.361, 9.242, 19.116], [1.857, 5.873, 20.182], [7.952, 2.328, 15.39], [5.488, 5.481, 15.996], [0.239, 3.765, 13.994]]}, "structure_after_r2SCAN": {"cell_angstrom": [10.5, 10.5, 29.0], "elements": "Si O O Si Si O O O O Si O O O Si O Si O Si O O O O Si O Si Si Si Si O O Si O O O Si Si Si Si O O O O Si O O O Si O O O O O O O O Si O O O O O O O O O Si O Si O Si O Si O O O Hf O O Hf O Hf Hf Hf O O Hf Hf O Hf O O O Hf O Hf O O O O O Hf Hf O O Hf O Hf O O O O O O Hf Hf O O Hf O O O O O Hf O Hf O O O Hf O Hf O O O Hf Hf O O Hf O O O O O In O O B O O O B In O O B B O B O O B O", "tags": "01111010111010101101110001110011001101001000010100111111110111100010000121221121212121122221121111212221221111211112212212112222221221121211212111111111111111111111", "positions_angstrom": [[6.169, 8.598, 8.585], [1.087, 10.335, 11.587], [9.624, 3.214, 9.634], [10.117, 10.053, 10.964], [7.18, 0.899, 15.231], [3.147, 6.063, 6.826], [4.532, 3.776, 11.482], [7.966, 6.501, 6.082], [5.424, 8.079, 9.934], [9.649, 6.488, 11.834], [10.534, 2.56, 11.929], [3.481, 0.656, 8.246], [5.127, 8.756, 14.599], [1.668, 5.991, 7.516], [3.79, 0.178, 18.761], [1.436, 3.488, 6.217], [2.636, 7.999, 14.636], [3.713, 8.84, 13.776], [7.749, 8.847, 8.776], [3.627, 5.351, 13.497], [5.009, 1.36, 10.252], [3.212, 6.013, 11.038], [9.06, 3.06, 6.562], [9.16, 4.525, 7.207], [2.323, 1.757, 8.433], [10.272, 3.82, 10.964], [3.898, 2.448, 10.781], [1.723, 6.028, 10.484], [2.502, 4.258, 5.204], [5.231, 5.897, 5.426], [8.929, 7.952, 9.441], [9.266, 0.716, 10.196], [0.892, 1.212, 8.955], [1.892, 6.64, 8.996], [5.442, 7.847, 11.536], [2.034, 0.658, 12.639], [6.396, 6.218, 6.57], [4.268, 5.295, 12.005], [6.425, 4.864, 7.507], [9.197, 1.808, 7.596], [7.344, 0.267, 13.722], [5.918, 7.503, 7.425], [6.14, 3.351, 6.93], [2.119, 2.193, 6.881], [5.834, 2.175, 8.0], [3.002, 2.836, 9.46], [3.899, 4.96, 5.853], [4.074, 8.313, 12.275], [10.445, 3.09, 5.622], [4.702, 3.563, 6.181], [6.644, 8.788, 12.076], [6.592, 6.337, 16.001], [1.164, 4.517, 10.54], [2.934, 1.734, 11.84], [5.648, 1.041, 15.593], [7.787, 9.421, 12.988], [10.259, 2.065, 16.216], [9.183, 9.594, 12.221], [7.493, 2.953, 6.047], [5.594, 6.25, 11.91], [8.574, 7.242, 10.875], [10.19, 8.904, 9.803], [3.057, 10.288, 13.517], [9.209, 6.753, 8.414], [0.376, 6.528, 6.595], [5.028, 0.92, 8.664], [0.666, 6.872, 11.379], [9.854, 1.72, 9.078], [5.696, 10.062, 8.164], [9.309, 6.097, 6.965], [1.32, 4.409, 7.576], [3.067, 5.311, 15.007], [7.638, 9.774, 21.938], [2.366, 6.928, 17.94], [2.384, 2.038, 23.703], [5.889, 3.41, 22.228], [4.225, 3.321, 18.11], [0.365, 9.583, 15.714], [4.14, 5.993, 23.331], [5.786, 3.46, 20.183], [2.388, 3.408, 22.23], [1.44, 8.018, 16.223], [9.388, 8.66, 22.23], [6.302, 1.237, 19.211], [5.891, 4.848, 23.754], [7.587, 2.896, 19.397], [0.753, 3.813, 15.896], [7.637, 7.248, 21.746], [0.64, 5.995, 23.331], [0.635, 7.247, 21.746], [9.388, 7.289, 23.704], [7.535, 7.489, 18.212], [6.473, 8.377, 15.908], [5.89, 10.098, 23.753], [10.003, 0.219, 17.043], [1.38, 3.871, 17.891], [7.478, 4.926, 18.772], [9.438, 3.249, 20.095], [2.385, 7.288, 23.706], [10.654, 8.716, 18.122], [2.387, 8.659, 22.232], [7.64, 5.995, 23.33], [4.133, 7.247, 21.747], [4.748, 6.325, 18.958], [0.638, 0.745, 23.328], [0.638, 9.772, 21.94], [0.733, 2.627, 19.421], [5.395, 8.903, 17.438], [2.948, 1.136, 16.678], [7.766, 10.173, 16.266], [0.634, 1.996, 21.744], [1.593, 5.846, 15.532], [9.385, 7.121, 15.762], [8.609, 5.888, 17.289], [6.601, 6.575, 19.68], [9.388, 10.098, 23.754], [4.132, 1.996, 21.744], [3.06, 4.996, 18.576], [0.64, 4.524, 21.941], [2.389, 10.097, 23.754], [2.58, 2.994, 20.078], [5.886, 2.04, 23.699], [0.638, 0.958, 18.527], [0.883, 7.103, 19.634], [2.391, 4.847, 23.755], [4.139, 0.746, 23.329], [9.385, 2.04, 23.7], [4.138, 4.523, 21.94], [5.886, 7.289, 23.702], [9.388, 3.41, 22.228], [9.566, 8.261, 20.133], [7.639, 0.746, 23.327], [4.138, 9.772, 21.94], [10.153, 6.076, 18.384], [5.78, 8.525, 20.024], [5.888, 8.66, 22.229], [3.838, 8.304, 18.795], [7.634, 1.999, 21.743], [8.386, 2.283, 17.678], [4.395, 2.01, 19.617], [9.389, 4.848, 23.754], [5.8, 4.086, 15.754], [7.639, 4.525, 21.938], [2.353, 8.51, 20.089], [8.007, 8.326, 14.253], [6.79, 9.847, 18.694], [9.191, 4.172, 16.339], [9.33, 4.922, 11.652], [3.139, 0.122, 17.494], [4.241, 5.887, 16.008], [2.816, 3.724, 15.381], [2.768, 9.282, 17.231], [9.043, 7.398, 14.482], [4.414, 2.536, 16.132], [1.126, 1.496, 13.693], [8.836, 10.064, 18.73], [0.487, 2.618, 13.224], [8.855, 2.717, 16.382], [9.608, 6.829, 13.407], [9.65, 8.997, 19.015], [2.066, 5.563, 20.096], [8.077, 2.223, 15.3], [5.573, 5.371, 15.906], [0.374, 3.731, 13.952]]}, "run_times": ["melt and quench of 2 cells with the learned potential PET-MAD, 64 runs (164 atoms): 2,029 to 5,369 s each on 4 vCPUs (AMD EPYC, Intel Xeon).", "r²SCAN relaxation, 127 runs (164 atoms): 110 to 740 s each on 16 vCPUs (AMD EPYC, Intel Xeon).", "HSE06 single point, 4 runs (164 atoms): 589 to 679 s each on 16 vCPUs (AMD EPYC)."]}